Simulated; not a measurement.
{"formula": "Mg3ZnO4", "space_group": "P4/mmm", "property": "relaxed structure and formation energy", "method": {"name": "r²SCAN", "program": "dft", "known_error": "On oxides and halides in our tests, it missed measured formation enthalpies by 0.07 eV per atom and volumes by 1% on average. Its competing phases and elements may have used one too. Put on one zero, their energies agreed within 0.13 meV per atom in nine of ten, but about one magnetic run in fifty ended in another state."}, "notes": ["A learned potential took the relaxation's first steps, and DFT finished it. No distortion of lower symmetry was looked for, except any that an order of spins or orbitals brings, so the crystal may be unstable against one.", "The hull is built from a list of measured and predicted phases of these elements, in the same method. Most of those were relaxed by a learned potential and then loosely by DFT, which in a few left the potential's cell as it was.", "A label such as Mg1 counts that element's sites, in the structure's order.", "The formation energy is relative to hcp Mg, hcp Zn and O₂ molecules.", "The relaxed crystal is itself among the listed phases, one from the Materials Project.", "The gap in r²SCAN is typically 20 to 30% too narrow, by our tests."], "caution": "Some of these results are doubtful; see the notes after them.", "structure": {"cell": {"a": 2.987, "c": 8.439}, "sites": [["Mg", "1a", 0, 0, 0], ["Mg", "2h", 0.5, 0.5, 0.2505], ["Zn", "1b", 0, 0, 0.5], ["O", "1c", 0.5, 0.5, 0], ["O", "1d", 0.5, 0.5, 0.5], ["O", "2g", 0, 0, 0.2476]], "relaxed_in": "r²SCAN", "before_relaxation": {"source": "a calculated one from the Alexandria database", "space_group": "P4/mmm", "cell": {"a": 3.026, "c": 8.553}, "sites": [["Mg", "1a", 0, 0, 0], ["Mg", "2h", 0.5, 0.5, 0.2503], ["Zn", "1b", 0, 0, 0.5], ["O", "1c", 0.5, 0.5, 0], ["O", "1d", 0.5, 0.5, 0.5], ["O", "2g", 0, 0, 0.247]]}}, "values": {"formation_energy_eV_per_atom": -2.615, "energy_above_hull_meV_per_atom": 24, "cohesive_energy_eV_per_atom": 4.86, "band_gap_eV": 3.37, "gap_is_direct": false, "least_direct_gap_eV": 4.4, "density_g_per_cm3": 4.46, "volume_Å3_per_atom": 9.41, "magnetic_order": "none", "dimensions_of_bonding": 3, "is_polar": false, "nearest_neighbours_Å": {"Mg–O": 2.09, "Zn–O": 2.11}, "neighbours": {"Mg1": "6 O (2 at 2.09 and 4 at 2.11 Å) [MgO₆ octahedron]", "Mg2": "6 O at 2.11 Å [MgO₆ octahedron]", "Zn": "6 O (4 at 2.11 and 2 at 2.13 Å) [ZnO₆ octahedron]", "O1": "6 Mg at 2.11 Å", "O2": "2 Mg at 2.11 Å and 4 Zn at 2.11 Å", "O3": "5 Mg (1 at 2.09 and 4 at 2.11 Å) and 1 Zn at 2.13 Å"}, "shortest_distances_of_other_pairs_Å": {"Mg–Zn": 2.98, "Mg–Mg": 2.99, "Zn–Zn": 2.99}, "lowest_mixture_of_other_formulas": [{"formula": "MgO", "space_group": "Fm-3m", "share_of_atoms": 0.75, "formation_energy_eV_per_atom": -2.973, "structure_is_from": "the Materials Project"}, {"formula": "ZnO", "space_group": "P6_3mc", "share_of_atoms": 0.25, "formation_energy_eV_per_atom": -1.636, "structure_is_from": "the Materials Project"}], "energy_above_that_mixture_meV_per_atom": 24}, "notes_on_the_results": {"notes": ["Through its 6 O, Mg1 shares edges with 12 Mg, and corners with 4 Mg (Mg–O–Mg 180°) and 2 Zn. Through its 6 O, Mg2 shares edges with 8 Mg and 4 Zn, and corners with 6 Mg (Mg–O–Mg 179 to 180°). Through its 6 O, Zn shares edges with 8 Mg and 4 Zn, and corners with 2 Mg and 4 Zn (Zn–O–Zn 180°).", "Another structure of this formula, one from the Materials Project in space group Pm-3m, lies 2 meV per atom below the crystal, which counts as a tie, and has nearly the same volume.", "No moments survive from a start with parallel spins.", "The band gap is indirect, from X to Γ. The least direct gap lies at Γ."]}, "run_times": {"relaxation_and_ground_state": ["The learned potential PET-MAD, first guess at the structure, which DFT may not use (8 atoms): 9 s on 4 vCPUs (AMD EPYC).", "r²SCAN single point, 2 runs (8 atoms): 7 s (128 k-points, spin-polarised) and 7 s (486 k-points) on 4 vCPUs (AMD EPYC).", "r²SCAN relaxation (8 atoms, 128 k-points, 5 steps): 8 s on 4 vCPUs (AMD EPYC).", "r²SCAN single point with band energies, 2 runs (8 atoms, 128 k-points): 5 s (bands at 18 k-points) and 8 s (bands at 103 k-points) on 4 vCPUs (AMD EPYC).", "Together these used 2.9 vCPU-minutes."]}}